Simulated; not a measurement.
{"formula": "CaNiGa6", "space_group": "P4/mmm", "property": "relaxed structure and formation energy", "method": {"name": "r²SCAN", "program": "dft", "known_error": "On alloys and other crystals with few anions or none in our tests, it missed measured formation enthalpies by 0.05 eV per atom and volumes by 1.5% on average. Its competing phases and elements may have used any of our builds. Put on one zero, their energies agreed within 0.13 meV per atom in nine of ten, but about one magnetic run in fifty ended in another state."}, "notes": ["A learned potential took the relaxation's first steps, and DFT finished it. No distortion of lower symmetry was looked for, except any that an order of spins or orbitals brings, so the crystal may be unstable against one.", "The hull is built from a list of measured and predicted phases of these elements, in the same method. Most of those were relaxed by a learned potential and then loosely by DFT, which in a few left the potential's cell as it was.", "In our tests the cohesive energies of 22 transition metals missed by 0.4 eV per atom on average, and a compound carries its elements' errors in proportion.", "The states at the Fermi level are averaged over about 0.1 eV.", "A label such as Ga1 counts that element's sites, in the structure's order.", "The formation energy is relative to fcc Ca, ferromagnetic fcc Ni and α-Ga.", "Our list of phases has no other structure of this formula, so none was compared."], "values": {"formation_energy_eV_per_atom": -0.398, "energy_above_hull_meV_per_atom": 3, "cohesive_energy_eV_per_atom": 3.37, "band_gap_eV": 0.0, "states_at_fermi_level_per_eV_per_atom": 0.25, "unenhanced_sommerfeld_coefficient_mJ_per_K2_per_mol_of_atoms": 0.58, "density_g_per_cm3": 6.09, "volume_Å3_per_atom": 17.62, "magnetic_order": "none", "dimensions_of_bonding": 3, "is_polar": false, "nearest_neighbours_Å": {"Ga–Ga": 2.41, "Ni–Ga": 2.47, "Ca–Ga": 3.19}, "neighbours": {"Ca": "16 Ga (8 at 3.19 and 8 at 3.43 Å)", "Ni": "8 Ga at 2.47 Å [cube]", "Ga1": "5 Ga (1 at 2.41 and 4 at 2.58 Å) and 4 Ca at 3.19 Å", "Ga2": "2 Ni at 2.47 Å, 7 Ga (2 at 2.58, 1 at 2.62 and 4 at 2.96 Å) and 2 Ca at 3.43 Å"}, "lowest_mixture_of_other_formulas": [{"formula": "CaGa4", "space_group": "I4/mmm", "share_of_atoms": 0.625, "formation_energy_eV_per_atom": -0.422, "structure_is_from": "the Materials Project"}, {"formula": "Ni3Ga7", "space_group": "R-3m", "share_of_atoms": 0.25, "formation_energy_eV_per_atom": -0.337, "structure_is_from": "our own calculations"}, {"formula": "Ni2Ga3", "space_group": "P-3m1", "share_of_atoms": 0.125, "formation_energy_eV_per_atom": -0.426, "structure_is_from": "the Materials Project"}], "energy_above_that_mixture_meV_per_atom": 3}, "structure": {"cell": {"a": 4.18, "c": 8.065}, "sites": [["Ca", "1a", 0, 0, 0], ["Ni", "1b", 0, 0, 0.5], ["Ga", "2h", 0.5, 0.5, 0.1496], ["Ga", "4i", 0, 0.5, 0.3377]], "relaxed_in": "r²SCAN", "before_relaxation": {"source": "a calculated one from the Open Quantum Materials Database", "space_group": "P4/mmm", "cell": {"a": 4.259, "c": 8.08}, "sites": [["Ca", "1a", 0, 0, 0], ["Ni", "1b", 0, 0, 0.5], ["Ga", "2h", 0.5, 0.5, 0.1508], ["Ga", "4i", 0, 0.5, 0.3369]]}}, "notes_on_the_results": {"notes": ["The relaxed crystal is itself among the listed phases, one from OQMD.", "No lower state came from starting with parallel or opposed spins."]}, "run_times": {"relaxation_and_ground_state": ["The learned potential PET-OMat, first guess at the structure, which DFT may not use (8 atoms): 7 s on 4 vCPUs (Intel Xeon).", "r²SCAN single point, 10 runs: from 9 s (8 atoms, 64 k-points, spin-polarised) to 25 s (16 atoms, 144 k-points, spin-polarised, light settings) on 4 vCPUs, summing to 2.6 min.", "r²SCAN single point (16 atoms, 144 k-points, spin-polarised, light settings): 10 s on 16 vCPUs (AMD EPYC).", "r²SCAN relaxation (8 atoms, 294 k-points, 6 steps): 18 s on 4 vCPUs (AMD EPYC).", "r²SCAN relaxation (8 atoms, 600 k-points, 5 steps): 10 s on 16 vCPUs (Intel Xeon).", "r²SCAN single point with band energies (8 atoms, 300 k-points, bands at 160 k-points): 17 s on 4 vCPUs (AMD EPYC).", "Together these used 19 vCPU-minutes."]}}